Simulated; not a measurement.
{"formula": "Rb4CaU3O12", "space_group": "Im-3m", "property": "band gap", "method": {"name": "HSE06, without phonons or spin–orbit coupling, but for the values that name the coupling", "program": "dft", "known_error": "In our three tests on gaps that end in an empty f level, HSE06 without spin–orbit coupling lay 0 to 1.1 eV above the measured optical gap."}, "notes": ["Whether the gap is direct is left open, since the calculated cell is nearly 4 copies of a smaller one, whose bands it folds together.", "The change that spin–orbit coupling makes to the gap is from HSE06 made self-consistent with it."], "values": {"band_gap_eV": 3.94, "gap_type": null, "least_direct_gap_eV": null, "band_gap_with_spin_orbit_eV": 3.17}, "structure": {"cell": {"a": 8.678}, "sites": [["Rb", "8c", 0.25, 0.25, 0.25], ["Ca", "2a", 0, 0, 0], ["U", "6b", 0, 0.5, 0.5], ["O", "12d", 0.25, 0, 0.5], ["O", "12e", 0.2753, 0, 0]], "relaxed_in": "r²SCAN", "starting_structure": "a calculated one from the Alexandria database"}, "ground_state": {"method": "r²SCAN", "program": "dft", "energy_above_hull_meV_per_atom": 0, "band_gap_eV": 2.32, "band_gap_with_spin_orbit_eV": 1.73, "magnetic_order": "none"}, "run_times": {"this_property": ["HSE06 single point with band energies, 2 runs (20 atoms, 3×3×3 k-mesh): 46 s (bands at 1 k-point) and 91 s (bands at 3 k-points) on 16 vCPUs (Intel Xeon).", "HSE06+SOC single point with band energies (20 atoms, 3×3×3 k-mesh, bands at 1 k-point): 4.2 min on 32 vCPUs (Intel Xeon).", "Together these used 2.8 vCPU-hours."]}}